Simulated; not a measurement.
{"formula": "La2MgHfO6", "space_group": "P2_1/c", "property": "spin–orbit splittings at the band edges", "method": {"name": "r²SCAN with spin–orbit coupling", "program": "dft", "known_error": "In our tests on 11 semiconductors with no atom heavier than tellurium, r²SCAN's split-off energies were typically 5% under the measured ones (in Carrier and Wei, arXiv:cond-mat/0403409), while its gaps are usually too narrow, and its spin splittings have had only one test against measurement (Sakano et al., arXiv:1205.3005)."}, "notes": ["The bands, and so the gap, were made self-consistent with spin–orbit coupling, with no atom moved.", "The crystal has an inversion, which with time reversal keeps every level twofold, so no band's spins are split.", "The remaining notes are on the crystal's structure and ground state.", "The gap in r²SCAN is typically 20 to 30% too narrow, by our tests."], "structure": {"cell": {"a": 5.66, "b": 5.761, "c": 9.833, "beta": 124.92}, "sites": [["La", "4e", 0.2384, 0.0419, 0.7489], ["Mg", "2a", 0, 0, 0], ["Hf", "2d", 0.5, 0, 0.5], ["O", "4e", 0.1581, 0.2042, 0.451], ["O", "4e", 0.2443, 0.7079, 0.4484], ["O", "4e", 0.3463, 0.0296, 0.2516]], "relaxed_in": "r²SCAN", "starting_structure": "a calculated one from the Alexandria database"}, "values": {"r²SCAN_gap_without_the_coupling_eV": 4.99, "r²SCAN_gap_with_the_coupling_eV": 4.99, "valence_top_at": "Γ", "conduction_bottom_at": "Γ", "valence_spin_splitting_meV": 0, "valence_spin_splitting_coefficient_α_eV_Å": 0, "conduction_spin_splitting_meV": 0, "conduction_spin_splitting_coefficient_α_eV_Å": 0}, "ground_state": {"method": "r²SCAN", "program": "dft", "energy_above_hull_meV_per_atom": 0, "magnetic_order": "none"}, "notes_on_the_results": {"notes": ["Without the coupling, neither edge is a threefold level that lies clear of the other bands, so no split-off energy is given."]}, "run_times": {"this_property": ["r²SCAN+SOC single point with band energies (20 atoms, 36 k-points, with a search for the band edges over many further k-points): 20 s on 16 vCPUs (AMD EPYC)."]}}